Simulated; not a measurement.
{"series": "A molecule breaks one of a surface atom's bonds (the etchant: HF; the proton's relay: H₂O; the surface: Si₀.₅Ge₀.₅(100)-(2×1), with one H on each dimer atom; the site: 5; the atom's end groups: F; the atom's bonds to the solid: 3; the kind of bond: one to the solid)", "what_changes": "the bond", "about": "These values are gathered from the members' own records, and the series may have further members that aren't given here. A pair of members is compared in the methods that have both. The methods disagree on it if two put it in opposite orders, each by more than any stated margin, and it's otherwise too close to tell if one is within that margin. Signs are counted likewise. A percentage is null where the mean size is within the margin. Agreement between methods doesn't show that they're right.", "quantities": [{"quantity": "the barrier from the lowest earlier minimum on the surface to the saddle, in eV", "methods_and_checks": [{"for": ["to *Ge (a back bond)"], "about": "Plane-wave PAW DFT on slabs in VASP 6.6.1, with no zero-point terms. A learned potential proposed the structures, r²SCAN+rVV10 converged them, and any other method is a single point on those. Where 17 saddles from the same search were set against experiments, mostly for small molecules on silicon and metals, r²SCAN+rVV10's energy from the gas was off by 0.38 eV on average (70% of their mean size), and too low in 16. Against seven measured activation energies of eliminations from silanes, halodisilanes and germanes in the gas, r²SCAN+rVV10 with zero-point terms was off by 0.18 eV on average (8%), and missed our mark on the changes between like reactions (0.28 eV off, or about 100% of their mean size). On those molecules ωB97M-V (7%) and CCSD(T) (5%) met our marks. The highest step of one atom's removal didn't predict the measured activation energies of eight whole etches of Si and SiO₂, and missed our mark. Three of those, all by halogens or their atoms, had a stage for which no path to a stable product was found, and the other five were off by 0.8 eV on average (about 80%). These checks, and any counts of repeated searches, are from calculations in our DFT code, another code. The quickest 26 of 28 steps that were searched afresh in both codes had the same sort of outcome, though in one a search found only a part of the path. Their r²SCAN+rVV10 barriers and other energies differed by a mean 0.018 eV (under 2%), and by at most 0.05 eV but for two reaction energies (0.13 and 0.28 eV), whose searches probably found different products. The other 2 weren't compared. RPBE has no dispersion term, so can put a state that dispersion binds, as it does a large adsorbed molecule, far too high. The methods' agreement is therefore also counted without it."}, {"for": ["to *Si (a back bond)", "to *SiH (a dimer bond)"], "about": "Plane-wave PAW DFT on slabs in VASP 6.6.1, with no zero-point terms. A learned potential proposed the structures, r²SCAN+rVV10 converged them, and any other method is a single point on those. Where 17 saddles from the same search were set against experiments, mostly for small molecules on silicon and metals, r²SCAN+rVV10's energy from the gas was off by 0.38 eV on average (70% of their mean size), and too low in 16. Against seven measured activation energies of eliminations from silanes, halodisilanes and germanes in the gas, r²SCAN+rVV10 with zero-point terms was off by 0.18 eV on average (8%), and missed our mark on the changes between like reactions (0.28 eV off, or about 100% of their mean size). On those molecules ωB97M-V (7%) and CCSD(T) (5%) met our marks. The highest step of one atom's removal didn't predict the measured activation energies of eight whole etches of Si and SiO₂, and missed our mark. Three of those, all by halogens or their atoms, had a stage for which no path to a stable product was found, and the other five were off by 0.8 eV on average (about 80%). These checks, and any counts of repeated searches, are from calculations in our DFT code, another code. The quickest 26 of 28 steps that were searched afresh in both codes had the same sort of outcome, though in one a search found only a part of the path. Their r²SCAN+rVV10 barriers and other energies differed by a mean 0.018 eV (under 2%), and by at most 0.05 eV but for two reaction energies (0.13 and 0.28 eV), whose searches probably found different products. The other 2 weren't compared. RPBE has no dispersion term, so can put a state that dispersion binds, as it does a large adsorbed molecule, far too high. The methods' agreement is therefore also counted without it. A value “on a cluster” is a hybrid's on the slab, corrected to the named method on a cluster that is cut from it, and so isn't independent of that hybrid's."}], "members": [{"member": "to *Ge (a back bond)", "note": "Its own record lists a doubt.", "r²SCAN+rVV10": 1.62, "HSE06-D3(BJ)": 1.85, "rev-vdW-DF2": 1.51, "RPBE": 1.81}, {"member": "to *Si (a back bond)", "note": "Its own record lists a doubt.", "r²SCAN+rVV10": 1.74, "HSE06-D3(BJ)": 1.96, "rev-vdW-DF2": 1.7, "RPBE": 2.03, "ωB97M-V on a cluster": 2.04}, {"member": "to *SiH (a dimer bond)", "note": "Its own record lists a doubt.", "r²SCAN+rVV10": 1.46, "HSE06-D3(BJ)": 1.54, "rev-vdW-DF2": 1.42, "RPBE": 1.76, "ωB97M-V on a cluster": 1.64}], "agreement": {"margin": 0.03, "all methods but RPBE and ωB97M-V on a cluster": {"on_each_member's_sign": {"agree": 3, "disagree": 0}, "on_each_pair's_order": {"agree": 3, "disagree": 0}}, "all methods": {"on_each_member's_sign": {"agree": 3, "disagree": 0}, "on_each_pair's_order": {"agree": 3, "disagree": 0}}, "HSE06-D3(BJ) against r²SCAN+rVV10": {"on_each_member's_sign": {"agree": 3, "disagree": 0}, "on_each_pair's_order": {"agree": 3, "disagree": 0}, "mean_difference": 0.177, "mean_absolute_difference_as_percent_of_the_mean_size": 11.0, "mean_absolute_difference_in_changes_between_members_as_percent_of_their_mean_size": 53.6}, "rev-vdW-DF2 against r²SCAN+rVV10": {"on_each_member's_sign": {"agree": 3, "disagree": 0}, "on_each_pair's_order": {"agree": 3, "disagree": 0}, "mean_difference": -0.0633, "mean_absolute_difference_as_percent_of_the_mean_size": 3.9, "mean_absolute_difference_in_changes_between_members_as_percent_of_their_mean_size": 25.0}, "RPBE against r²SCAN+rVV10": {"on_each_member's_sign": {"agree": 3, "disagree": 0}, "on_each_pair's_order": {"agree": 3, "disagree": 0}, "mean_difference": 0.26, "mean_absolute_difference_as_percent_of_the_mean_size": 16.2, "mean_absolute_difference_in_changes_between_members_as_percent_of_their_mean_size": 39.3}, "ωB97M-V on a cluster against r²SCAN+rVV10": {"on_each_member's_sign": {"agree": 2, "disagree": 0}, "on_each_pair's_order": {"agree": 1, "disagree": 0}, "mean_difference": 0.24, "mean_absolute_difference_as_percent_of_the_mean_size": 15.0, "mean_absolute_difference_in_changes_between_members_as_percent_of_their_mean_size": 42.9}}}, {"quantity": "the largest rise on the whole way from the reactants to the products, any desorption included, in eV", "methods_and_checks": [{"for": ["to *Ge (a back bond)"], "about": "Plane-wave PAW DFT on slabs in VASP 6.6.1, with no zero-point terms. A learned potential proposed the structures, r²SCAN+rVV10 converged them, and any other method is a single point on those. Where 17 saddles from the same search were set against experiments, mostly for small molecules on silicon and metals, r²SCAN+rVV10's energy from the gas was off by 0.38 eV on average (70% of their mean size), and too low in 16. Against seven measured activation energies of eliminations from silanes, halodisilanes and germanes in the gas, r²SCAN+rVV10 with zero-point terms was off by 0.18 eV on average (8%), and missed our mark on the changes between like reactions (0.28 eV off, or about 100% of their mean size). On those molecules ωB97M-V (7%) and CCSD(T) (5%) met our marks. The highest step of one atom's removal didn't predict the measured activation energies of eight whole etches of Si and SiO₂, and missed our mark. Three of those, all by halogens or their atoms, had a stage for which no path to a stable product was found, and the other five were off by 0.8 eV on average (about 80%). These checks, and any counts of repeated searches, are from calculations in our DFT code, another code. The quickest 26 of 28 steps that were searched afresh in both codes had the same sort of outcome, though in one a search found only a part of the path. Their r²SCAN+rVV10 barriers and other energies differed by a mean 0.018 eV (under 2%), and by at most 0.05 eV but for two reaction energies (0.13 and 0.28 eV), whose searches probably found different products. The other 2 weren't compared. RPBE has no dispersion term, so can put a state that dispersion binds, as it does a large adsorbed molecule, far too high. The methods' agreement is therefore also counted without it."}, {"for": ["to *Si (a back bond)", "to *SiH (a dimer bond)"], "about": "Plane-wave PAW DFT on slabs in VASP 6.6.1, with no zero-point terms. A learned potential proposed the structures, r²SCAN+rVV10 converged them, and any other method is a single point on those. Where 17 saddles from the same search were set against experiments, mostly for small molecules on silicon and metals, r²SCAN+rVV10's energy from the gas was off by 0.38 eV on average (70% of their mean size), and too low in 16. Against seven measured activation energies of eliminations from silanes, halodisilanes and germanes in the gas, r²SCAN+rVV10 with zero-point terms was off by 0.18 eV on average (8%), and missed our mark on the changes between like reactions (0.28 eV off, or about 100% of their mean size). On those molecules ωB97M-V (7%) and CCSD(T) (5%) met our marks. The highest step of one atom's removal didn't predict the measured activation energies of eight whole etches of Si and SiO₂, and missed our mark. Three of those, all by halogens or their atoms, had a stage for which no path to a stable product was found, and the other five were off by 0.8 eV on average (about 80%). These checks, and any counts of repeated searches, are from calculations in our DFT code, another code. The quickest 26 of 28 steps that were searched afresh in both codes had the same sort of outcome, though in one a search found only a part of the path. Their r²SCAN+rVV10 barriers and other energies differed by a mean 0.018 eV (under 2%), and by at most 0.05 eV but for two reaction energies (0.13 and 0.28 eV), whose searches probably found different products. The other 2 weren't compared. RPBE has no dispersion term, so can put a state that dispersion binds, as it does a large adsorbed molecule, far too high. The methods' agreement is therefore also counted without it. A value “on a cluster” is a hybrid's on the slab, corrected to the named method on a cluster that is cut from it, and so isn't independent of that hybrid's."}], "members": [{"member": "to *Ge (a back bond)", "note": "Its own record lists a doubt.", "r²SCAN+rVV10": 1.62, "HSE06-D3(BJ)": 1.85, "rev-vdW-DF2": 1.51, "RPBE": 1.81}, {"member": "to *Si (a back bond)", "note": "Its own record lists a doubt.", "r²SCAN+rVV10": 1.74, "HSE06-D3(BJ)": 1.96, "rev-vdW-DF2": 1.7, "RPBE": 2.03, "ωB97M-V on a cluster": 2.04}, {"member": "to *SiH (a dimer bond)", "note": "Its own record lists a doubt.", "r²SCAN+rVV10": 1.46, "HSE06-D3(BJ)": 1.54, "rev-vdW-DF2": 1.42, "RPBE": 1.76, "ωB97M-V on a cluster": 1.64}], "agreement": {"margin": 0.03, "all methods but RPBE and ωB97M-V on a cluster": {"on_each_member's_sign": {"agree": 3, "disagree": 0}, "on_each_pair's_order": {"agree": 3, "disagree": 0}}, "all methods": {"on_each_member's_sign": {"agree": 3, "disagree": 0}, "on_each_pair's_order": {"agree": 3, "disagree": 0}}, "HSE06-D3(BJ) against r²SCAN+rVV10": {"on_each_member's_sign": {"agree": 3, "disagree": 0}, "on_each_pair's_order": {"agree": 3, "disagree": 0}, "mean_difference": 0.177, "mean_absolute_difference_as_percent_of_the_mean_size": 11.0, "mean_absolute_difference_in_changes_between_members_as_percent_of_their_mean_size": 53.6}, "rev-vdW-DF2 against r²SCAN+rVV10": {"on_each_member's_sign": {"agree": 3, "disagree": 0}, "on_each_pair's_order": {"agree": 3, "disagree": 0}, "mean_difference": -0.0633, "mean_absolute_difference_as_percent_of_the_mean_size": 3.9, "mean_absolute_difference_in_changes_between_members_as_percent_of_their_mean_size": 25.0}, "RPBE against r²SCAN+rVV10": {"on_each_member's_sign": {"agree": 3, "disagree": 0}, "on_each_pair's_order": {"agree": 3, "disagree": 0}, "mean_difference": 0.26, "mean_absolute_difference_as_percent_of_the_mean_size": 16.2, "mean_absolute_difference_in_changes_between_members_as_percent_of_their_mean_size": 39.3}, "ωB97M-V on a cluster against r²SCAN+rVV10": {"on_each_member's_sign": {"agree": 2, "disagree": 0}, "on_each_pair's_order": {"agree": 1, "disagree": 0}, "mean_difference": 0.24, "mean_absolute_difference_as_percent_of_the_mean_size": 15.0, "mean_absolute_difference_in_changes_between_members_as_percent_of_their_mean_size": 42.9}}}, {"quantity": "the saddle's energy from the gas, in eV", "methods_and_checks": [{"for": ["to *Ge (a back bond)"], "about": "Plane-wave PAW DFT on slabs in VASP 6.6.1, with no zero-point terms. A learned potential proposed the structures, r²SCAN+rVV10 converged them, and any other method is a single point on those. Where 17 saddles from the same search were set against experiments, mostly for small molecules on silicon and metals, r²SCAN+rVV10's energy from the gas was off by 0.38 eV on average (70% of their mean size), and too low in 16. Against seven measured activation energies of eliminations from silanes, halodisilanes and germanes in the gas, r²SCAN+rVV10 with zero-point terms was off by 0.18 eV on average (8%), and missed our mark on the changes between like reactions (0.28 eV off, or about 100% of their mean size). On those molecules ωB97M-V (7%) and CCSD(T) (5%) met our marks. The highest step of one atom's removal didn't predict the measured activation energies of eight whole etches of Si and SiO₂, and missed our mark. Three of those, all by halogens or their atoms, had a stage for which no path to a stable product was found, and the other five were off by 0.8 eV on average (about 80%). These checks, and any counts of repeated searches, are from calculations in our DFT code, another code. The quickest 26 of 28 steps that were searched afresh in both codes had the same sort of outcome, though in one a search found only a part of the path. Their r²SCAN+rVV10 barriers and other energies differed by a mean 0.018 eV (under 2%), and by at most 0.05 eV but for two reaction energies (0.13 and 0.28 eV), whose searches probably found different products. The other 2 weren't compared. RPBE has no dispersion term, so can put a state that dispersion binds, as it does a large adsorbed molecule, far too high. The methods' agreement is therefore also counted without it."}, {"for": ["to *Si (a back bond)", "to *SiH (a dimer bond)"], "about": "Plane-wave PAW DFT on slabs in VASP 6.6.1, with no zero-point terms. A learned potential proposed the structures, r²SCAN+rVV10 converged them, and any other method is a single point on those. Where 17 saddles from the same search were set against experiments, mostly for small molecules on silicon and metals, r²SCAN+rVV10's energy from the gas was off by 0.38 eV on average (70% of their mean size), and too low in 16. Against seven measured activation energies of eliminations from silanes, halodisilanes and germanes in the gas, r²SCAN+rVV10 with zero-point terms was off by 0.18 eV on average (8%), and missed our mark on the changes between like reactions (0.28 eV off, or about 100% of their mean size). On those molecules ωB97M-V (7%) and CCSD(T) (5%) met our marks. The highest step of one atom's removal didn't predict the measured activation energies of eight whole etches of Si and SiO₂, and missed our mark. Three of those, all by halogens or their atoms, had a stage for which no path to a stable product was found, and the other five were off by 0.8 eV on average (about 80%). These checks, and any counts of repeated searches, are from calculations in our DFT code, another code. The quickest 26 of 28 steps that were searched afresh in both codes had the same sort of outcome, though in one a search found only a part of the path. Their r²SCAN+rVV10 barriers and other energies differed by a mean 0.018 eV (under 2%), and by at most 0.05 eV but for two reaction energies (0.13 and 0.28 eV), whose searches probably found different products. The other 2 weren't compared. RPBE has no dispersion term, so can put a state that dispersion binds, as it does a large adsorbed molecule, far too high. The methods' agreement is therefore also counted without it. A value “on a cluster” is a hybrid's on the slab, corrected to the named method on a cluster that is cut from it, and so isn't independent of that hybrid's."}], "members": [{"member": "to *Ge (a back bond)", "note": "Its own record lists a doubt.", "r²SCAN+rVV10": 0.54, "HSE06-D3(BJ)": 0.88, "rev-vdW-DF2": 0.5, "RPBE": 1.37}, {"member": "to *Si (a back bond)", "note": "Its own record lists a doubt.", "r²SCAN+rVV10": 0.66, "HSE06-D3(BJ)": 0.99, "rev-vdW-DF2": 0.68, "RPBE": 1.57, "ωB97M-V on a cluster": 1.09}, {"member": "to *SiH (a dimer bond)", "note": "Its own record lists a doubt.", "r²SCAN+rVV10": 0.44, "HSE06-D3(BJ)": 0.65, "rev-vdW-DF2": 0.48, "RPBE": 1.33, "ωB97M-V on a cluster": 0.75}], "agreement": {"margin": 0.03, "all methods but RPBE and ωB97M-V on a cluster": {"on_each_member's_sign": {"agree": 3, "disagree": 0}, "on_each_pair's_order": {"agree": 2, "disagree": 0, "too_close_to_tell": 1}}, "all methods": {"on_each_member's_sign": {"agree": 3, "disagree": 0}, "on_each_pair's_order": {"agree": 2, "disagree": 0, "too_close_to_tell": 1}}, "HSE06-D3(BJ) against r²SCAN+rVV10": {"on_each_member's_sign": {"agree": 3, "disagree": 0}, "on_each_pair's_order": {"agree": 3, "disagree": 0}, "mean_difference": 0.293, "mean_absolute_difference_as_percent_of_the_mean_size": 53.7, "mean_absolute_difference_in_changes_between_members_as_percent_of_their_mean_size": 59.1}, "rev-vdW-DF2 against r²SCAN+rVV10": {"on_each_member's_sign": {"agree": 3, "disagree": 0}, "on_each_pair's_order": {"agree": 2, "disagree": 0, "too_close_to_tell": 1}, "mean_difference": 0.00667, "mean_absolute_difference_as_percent_of_the_mean_size": 6.1, "mean_absolute_difference_in_changes_between_members_as_percent_of_their_mean_size": 36.4}, "RPBE against r²SCAN+rVV10": {"on_each_member's_sign": {"agree": 3, "disagree": 0}, "on_each_pair's_order": {"agree": 3, "disagree": 0}, "mean_difference": 0.877, "mean_absolute_difference_as_percent_of_the_mean_size": 160.4, "mean_absolute_difference_in_changes_between_members_as_percent_of_their_mean_size": 36.4}, "ωB97M-V on a cluster against r²SCAN+rVV10": {"on_each_member's_sign": {"agree": 2, "disagree": 0}, "on_each_pair's_order": {"agree": 1, "disagree": 0}, "mean_difference": 0.37, "mean_absolute_difference_as_percent_of_the_mean_size": 67.3, "mean_absolute_difference_in_changes_between_members_as_percent_of_their_mean_size": 54.5}}}, {"quantity": "the adsorption energy, in eV", "methods_and_checks": [{"for": ["to *Ge (a back bond)"], "about": "Plane-wave PAW DFT on slabs in VASP 6.6.1, with no zero-point terms. A learned potential proposed the structures, r²SCAN+rVV10 converged them, and any other method is a single point on those. Where 17 saddles from the same search were set against experiments, mostly for small molecules on silicon and metals, r²SCAN+rVV10's energy from the gas was off by 0.38 eV on average (70% of their mean size), and too low in 16. Against seven measured activation energies of eliminations from silanes, halodisilanes and germanes in the gas, r²SCAN+rVV10 with zero-point terms was off by 0.18 eV on average (8%), and missed our mark on the changes between like reactions (0.28 eV off, or about 100% of their mean size). On those molecules ωB97M-V (7%) and CCSD(T) (5%) met our marks. The highest step of one atom's removal didn't predict the measured activation energies of eight whole etches of Si and SiO₂, and missed our mark. Three of those, all by halogens or their atoms, had a stage for which no path to a stable product was found, and the other five were off by 0.8 eV on average (about 80%). These checks, and any counts of repeated searches, are from calculations in our DFT code, another code. The quickest 26 of 28 steps that were searched afresh in both codes had the same sort of outcome, though in one a search found only a part of the path. Their r²SCAN+rVV10 barriers and other energies differed by a mean 0.018 eV (under 2%), and by at most 0.05 eV but for two reaction energies (0.13 and 0.28 eV), whose searches probably found different products. The other 2 weren't compared. RPBE has no dispersion term, so can put a state that dispersion binds, as it does a large adsorbed molecule, far too high. The methods' agreement is therefore also counted without it."}, {"for": ["to *Si (a back bond)", "to *SiH (a dimer bond)"], "about": "Plane-wave PAW DFT on slabs in VASP 6.6.1, with no zero-point terms. A learned potential proposed the structures, r²SCAN+rVV10 converged them, and any other method is a single point on those. Where 17 saddles from the same search were set against experiments, mostly for small molecules on silicon and metals, r²SCAN+rVV10's energy from the gas was off by 0.38 eV on average (70% of their mean size), and too low in 16. Against seven measured activation energies of eliminations from silanes, halodisilanes and germanes in the gas, r²SCAN+rVV10 with zero-point terms was off by 0.18 eV on average (8%), and missed our mark on the changes between like reactions (0.28 eV off, or about 100% of their mean size). On those molecules ωB97M-V (7%) and CCSD(T) (5%) met our marks. The highest step of one atom's removal didn't predict the measured activation energies of eight whole etches of Si and SiO₂, and missed our mark. Three of those, all by halogens or their atoms, had a stage for which no path to a stable product was found, and the other five were off by 0.8 eV on average (about 80%). These checks, and any counts of repeated searches, are from calculations in our DFT code, another code. The quickest 26 of 28 steps that were searched afresh in both codes had the same sort of outcome, though in one a search found only a part of the path. Their r²SCAN+rVV10 barriers and other energies differed by a mean 0.018 eV (under 2%), and by at most 0.05 eV but for two reaction energies (0.13 and 0.28 eV), whose searches probably found different products. The other 2 weren't compared. RPBE has no dispersion term, so can put a state that dispersion binds, as it does a large adsorbed molecule, far too high. The methods' agreement is therefore also counted without it. A value “on a cluster” is a hybrid's on the slab, corrected to the named method on a cluster that is cut from it, and so isn't independent of that hybrid's."}], "members": [{"member": "to *Ge (a back bond)", "note": "Its own record lists a doubt.", "r²SCAN+rVV10": -1.08, "HSE06-D3(BJ)": -0.96, "rev-vdW-DF2": -1.0, "RPBE": -0.44}, {"member": "to *Si (a back bond)", "note": "Its own record lists a doubt.", "r²SCAN+rVV10": -1.08, "HSE06-D3(BJ)": -0.97, "rev-vdW-DF2": -1.02, "RPBE": -0.46, "ωB97M-V on a cluster": -0.95}, {"member": "to *SiH (a dimer bond)", "note": "Its own record lists a doubt.", "r²SCAN+rVV10": -1.02, "HSE06-D3(BJ)": -0.89, "rev-vdW-DF2": -0.94, "RPBE": -0.43, "ωB97M-V on a cluster": -0.89}], "agreement": {"margin": 0.03, "all methods but RPBE and ωB97M-V on a cluster": {"on_each_member's_sign": {"agree": 3, "disagree": 0}, "on_each_pair's_order": {"agree": 2, "disagree": 0, "too_close_to_tell": 1}}, "all methods": {"on_each_member's_sign": {"agree": 3, "disagree": 0}, "on_each_pair's_order": {"agree": 0, "disagree": 0, "too_close_to_tell": 3}}, "HSE06-D3(BJ) against r²SCAN+rVV10": {"on_each_member's_sign": {"agree": 3, "disagree": 0}, "on_each_pair's_order": {"agree": 2, "disagree": 0, "too_close_to_tell": 1}, "mean_difference": 0.12, "mean_absolute_difference_as_percent_of_the_mean_size": 11.3, "mean_absolute_difference_in_changes_between_members_as_percent_of_their_mean_size": 33.3}, "rev-vdW-DF2 against r²SCAN+rVV10": {"on_each_member's_sign": {"agree": 3, "disagree": 0}, "on_each_pair's_order": {"agree": 2, "disagree": 0, "too_close_to_tell": 1}, "mean_difference": 0.0733, "mean_absolute_difference_as_percent_of_the_mean_size": 6.9, "mean_absolute_difference_in_changes_between_members_as_percent_of_their_mean_size": 33.3}, "RPBE against r²SCAN+rVV10": {"on_each_member's_sign": {"agree": 3, "disagree": 0}, "on_each_pair's_order": {"agree": 0, "disagree": 0, "too_close_to_tell": 3}, "mean_difference": 0.617, "mean_absolute_difference_as_percent_of_the_mean_size": 58.2, "mean_absolute_difference_in_changes_between_members_as_percent_of_their_mean_size": 83.3}, "ωB97M-V on a cluster against r²SCAN+rVV10": {"on_each_member's_sign": {"agree": 2, "disagree": 0}, "on_each_pair's_order": {"agree": 1, "disagree": 0}, "mean_difference": 0.13, "mean_absolute_difference_as_percent_of_the_mean_size": 12.4, "mean_absolute_difference_in_changes_between_members_as_percent_of_their_mean_size": 0.0}}}, {"quantity": "the reaction energy, in eV", "methods_and_checks": [{"for": ["to *Ge (a back bond)"], "about": "Plane-wave PAW DFT on slabs in VASP 6.6.1, with no zero-point terms. A learned potential proposed the structures, r²SCAN+rVV10 converged them, and any other method is a single point on those. Where 17 saddles from the same search were set against experiments, mostly for small molecules on silicon and metals, r²SCAN+rVV10's energy from the gas was off by 0.38 eV on average (70% of their mean size), and too low in 16. Against seven measured activation energies of eliminations from silanes, halodisilanes and germanes in the gas, r²SCAN+rVV10 with zero-point terms was off by 0.18 eV on average (8%), and missed our mark on the changes between like reactions (0.28 eV off, or about 100% of their mean size). On those molecules ωB97M-V (7%) and CCSD(T) (5%) met our marks. The highest step of one atom's removal didn't predict the measured activation energies of eight whole etches of Si and SiO₂, and missed our mark. Three of those, all by halogens or their atoms, had a stage for which no path to a stable product was found, and the other five were off by 0.8 eV on average (about 80%). These checks, and any counts of repeated searches, are from calculations in our DFT code, another code. The quickest 26 of 28 steps that were searched afresh in both codes had the same sort of outcome, though in one a search found only a part of the path. Their r²SCAN+rVV10 barriers and other energies differed by a mean 0.018 eV (under 2%), and by at most 0.05 eV but for two reaction energies (0.13 and 0.28 eV), whose searches probably found different products. The other 2 weren't compared. RPBE has no dispersion term, so can put a state that dispersion binds, as it does a large adsorbed molecule, far too high. The methods' agreement is therefore also counted without it."}, {"for": ["to *Si (a back bond)", "to *SiH (a dimer bond)"], "about": "Plane-wave PAW DFT on slabs in VASP 6.6.1, with no zero-point terms. A learned potential proposed the structures, r²SCAN+rVV10 converged them, and any other method is a single point on those. Where 17 saddles from the same search were set against experiments, mostly for small molecules on silicon and metals, r²SCAN+rVV10's energy from the gas was off by 0.38 eV on average (70% of their mean size), and too low in 16. Against seven measured activation energies of eliminations from silanes, halodisilanes and germanes in the gas, r²SCAN+rVV10 with zero-point terms was off by 0.18 eV on average (8%), and missed our mark on the changes between like reactions (0.28 eV off, or about 100% of their mean size). On those molecules ωB97M-V (7%) and CCSD(T) (5%) met our marks. The highest step of one atom's removal didn't predict the measured activation energies of eight whole etches of Si and SiO₂, and missed our mark. Three of those, all by halogens or their atoms, had a stage for which no path to a stable product was found, and the other five were off by 0.8 eV on average (about 80%). These checks, and any counts of repeated searches, are from calculations in our DFT code, another code. The quickest 26 of 28 steps that were searched afresh in both codes had the same sort of outcome, though in one a search found only a part of the path. Their r²SCAN+rVV10 barriers and other energies differed by a mean 0.018 eV (under 2%), and by at most 0.05 eV but for two reaction energies (0.13 and 0.28 eV), whose searches probably found different products. The other 2 weren't compared. RPBE has no dispersion term, so can put a state that dispersion binds, as it does a large adsorbed molecule, far too high. The methods' agreement is therefore also counted without it. A value “on a cluster” is a hybrid's on the slab, corrected to the named method on a cluster that is cut from it, and so isn't independent of that hybrid's."}], "members": [{"member": "to *Ge (a back bond)", "note": "Its own record lists a doubt.", "r²SCAN+rVV10": 0.1, "HSE06-D3(BJ)": 0.31, "rev-vdW-DF2": 0.19, "RPBE": 0.56}, {"member": "to *Si (a back bond)", "note": "Its own record lists a doubt.", "r²SCAN+rVV10": -0.15, "HSE06-D3(BJ)": 0.07, "rev-vdW-DF2": -0.09, "RPBE": 0.26, "ωB97M-V on a cluster": -0.08}, {"member": "to *SiH (a dimer bond)", "note": "Its own record lists a doubt.", "r²SCAN+rVV10": -0.8, "HSE06-D3(BJ)": -0.6, "rev-vdW-DF2": -0.69, "RPBE": -0.28, "ωB97M-V on a cluster": -0.77}], "agreement": {"margin": 0.03, "all methods but RPBE and ωB97M-V on a cluster": {"on_each_member's_sign": {"agree": 2, "disagree": 1}, "on_each_pair's_order": {"agree": 3, "disagree": 0}}, "all methods": {"on_each_member's_sign": {"agree": 2, "disagree": 1}, "on_each_pair's_order": {"agree": 3, "disagree": 0}}, "HSE06-D3(BJ) against r²SCAN+rVV10": {"on_each_member's_sign": {"agree": 2, "disagree": 1}, "on_each_pair's_order": {"agree": 3, "disagree": 0}, "mean_difference": 0.21, "mean_absolute_difference_as_percent_of_the_mean_size": 60.0, "mean_absolute_difference_in_changes_between_members_as_percent_of_their_mean_size": 2.2}, "rev-vdW-DF2 against r²SCAN+rVV10": {"on_each_member's_sign": {"agree": 3, "disagree": 0}, "on_each_pair's_order": {"agree": 3, "disagree": 0}, "mean_difference": 0.0867, "mean_absolute_difference_as_percent_of_the_mean_size": 24.8, "mean_absolute_difference_in_changes_between_members_as_percent_of_their_mean_size": 5.6}, "RPBE against r²SCAN+rVV10": {"on_each_member's_sign": {"agree": 2, "disagree": 1}, "on_each_pair's_order": {"agree": 3, "disagree": 0}, "mean_difference": 0.463, "mean_absolute_difference_as_percent_of_the_mean_size": 132.4, "mean_absolute_difference_in_changes_between_members_as_percent_of_their_mean_size": 12.2}, "ωB97M-V on a cluster against r²SCAN+rVV10": {"on_each_member's_sign": {"agree": 2, "disagree": 0}, "on_each_pair's_order": {"agree": 1, "disagree": 0}, "mean_difference": 0.05, "mean_absolute_difference_as_percent_of_the_mean_size": 10.5, "mean_absolute_difference_in_changes_between_members_as_percent_of_their_mean_size": 6.2}}}]}